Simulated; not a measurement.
{"property": "adsorption energy beyond DFT", "adsorbate": "AlMe2Cl", "adsorbate_name": "chlorodimethylaluminium", "adsorbate_formula": "C2H6AlCl", "surface": "bare monoclinic ZrO₂(-111)", "series": ["Adsorption of the methylaluminium chlorides on bare monoclinic ZrO₂(-111), changing the number of Cl", "Adsorption of compounds of Al on bare monoclinic ZrO₂(-111), changing the ligands", "Adsorption of AlMe2Cl on bare oxides, changing the oxide", "Adsorption of AlMe2Cl on monoclinic ZrO₂(-111), changing how the surface is ended"], "definition": "The energy of the slab with one adsorbate, less those of the relaxed clean slab and the free adsorbate, so that a negative one means binding. It has no zero-point, thermal or spin–orbit term.", "slab": "The slab was cut from the bulk crystal, with 3 trilayers, of which the lowest is held. Its back is bare and relaxed. Its cell has 72 O and 36 Zr, and one adsorbate on one side, which is 0.75 per nm².", "structures": "A value beyond DFT is from single points on r²SCAN+rVV10's lattice and structures, and not at its own minimum. The structure with the adsorbate is the lowest found in which it stays whole, from poses that learned potentials proposed. Its Al is bonded to 1 O of the surface; its Cl is bonded to 1 Zr of the surface; 1 of its C is bonded to 1 Zr of the surface.", "methods": {"RPA": "Exact exchange and the RPA's correlation on PBEsol's orbitals, with PAW, cutoffs of 570 eV for the orbitals and 200 eV for the response, and the DFT code's own corrections for that cutoff and for the mesh. It takes the whole slab, without spin, in a cell 24 Å high, with the Γ point, and the free adsorbate in a box. rSE adds renormalised single excitations.", "the functionals": "Plane-wave PAW DFT, with a dipole correction and Gaussian smearing of 0.01 eV, extrapolated to none. r²SCAN+rVV10 relaxed the slabs at a cutoff of 570 eV with the Γ point. rev-vdW-DF2, RPBE-D3, HSE06-D3 and ωB97M-V are self-consistent single points on those structures, at 510 eV (570 for ωB97M-V). D3 is the dftd3 library's, with zero damping for RPBE and Becke–Johnson damping for HSE06. The free adsorbate is in a box, at Γ, relaxed from a conformer that the learned potential OrbMol chose. The DFT code's cutoffs are the middle of a smooth edge, and its single points have its search for lower electronic states. The slab's runs have no spin, and that with the adsorbate was tested for a magnetic state."}, "known_errors": {"beyond DFT": "This sort of face and adsorbate is unchecked against measurements. Against 13 measured energies of small molecules on bare TiO₂, RPA+rSE erred by 0.23 eV (29%) on average, nearly all by binding too strongly, which missed our marks; RPA erred by 0.06 eV (8%) on average, which met our marks; r²SCAN+rVV10 erred by 0.14 eV (18%) in the same cases. rSE can overshoot in bonds to a metal with an empty d shell. In 76 adsorptions on covalent faces, mostly weak ones (with a median of 0.4 eV), correcting a cluster to CCSD(T) moved RPA+rSE by 0.03 eV (6%) on average, and the RPA alone lay 0.09 eV (17%) from the result. In tests of convergence alone, a finer mesh or a higher response cutoff moved the RPA by 0.01 eV (1%) on average.", "the functionals": "Against 25 measured energies of small molecules on bare MgO, TiO₂ and ZnO, r²SCAN+rVV10 passed our check. It missed them by 0.12 eV on average (20% of their mean), always binding too strongly, and changes between like cases by 0.08 eV (23%). The other methods' errors in the energies were 9% in rev-vdW-DF2, 17% in RPBE-D3, 24% in HSE06-D3 and 19% in ωB97M-V. None of those adsorbates had Al or Cl, so this case counts as unchecked. In 76 adsorptions of molecules on silicon and, less often, its oxide and nitride, mostly weak ones, the mean differences from our values corrected to CCSD(T) were 8% (0.05 eV) for r²SCAN+rVV10, 10% for rev-vdW-DF2, 12% for ωB97M-V, 15% for RPBE-D3 and 17% for HSE06-D3. In 70 random cases, two searches that were at least as thorough as this one differed by over 0.05 eV in five (by up to 1.2 eV, or about 50%), and in a sixth only one of them found a minimum with the molecule whole. So a lower structure is missed in a few per cent or more. In 25 cases, 1.3 to 2 times the area moved the energy by 0.02 eV on average (1%), and 0.19 at most. In 27 cases on nine crystalline faces, a slab half as thick again moved it by 0.01 eV on average (1%) and 0.08 at most, but on rutile TiO₂(110) the thickness moved it by up to 0.3 eV (12%)."}, "notes": ["The energies count from a single molecule, but its vapour can be largely dimers or larger clusters, from which it would bind less strongly."], "adsorption_energy_eV": {"RPA+rSE": -2.73, "RPA": -2.58, "r²SCAN+rVV10": -2.84, "rev-vdW-DF2": -2.45, "RPBE-D3": -2.28, "HSE06-D3": -3.02, "ωB97M-V": -2.92}, "agreement": "All the methods agree on the sign.", "parts_of_RPA+rSE_eV": {"without_correlation": -1.79, "RPA_correlation": -0.79, "single_excitations": -0.15}, "structure": {"about": "In Å, from the slab's nearest atom, with z along the outward normal.", "cell_ang": [[11.97, 0.0, 0.0], [-4.981, 11.115, 0.0], [0.0, 0.0, 30.0]], "adsorbate": ["Al 0.05 0.71 1.61", "C 0.95 -0.31 3.00", "H 1.97 -0.57 2.70", "H 0.43 -1.26 3.20", "H 1.01 0.23 3.95", "C -1.87 1.24 1.90", "H -2.72 0.78 1.39", "H -2.08 2.31 1.97", "H -1.98 0.83 2.91", "Cl 1.27 2.64 1.34"], "nearest_atoms_of_the_slab": ["O 0.00 0.00 0.00", "Zr -1.73 0.86 -0.92", "O -2.83 2.76 -0.51", "O -2.88 -1.08 -0.54", "Zr 1.56 3.03 -1.34", "O 3.57 2.61 -0.67", "O -0.45 2.45 -1.20", "O 2.84 -0.99 -0.48", "O 0.40 4.82 -1.13", "O -3.51 0.91 -2.16", "Zr 1.02 -0.94 -1.54", "O 1.98 1.03 -1.95", "Zr -1.62 4.28 -1.22", "Zr -4.76 -0.68 -1.44"]}, "run_times": ["the RPA on PBEsol's orbitals, in the DFT code, 2 runs (108 to 118 atoms): 74 to 76 s each on one H200.", "the RPA on PBEsol's orbitals, for the free adsorbate, in the DFT code (10 atoms): 28 s on one H100."]}